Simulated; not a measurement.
{"formula": "Sc2VTe4", "space_group": "Cm", "property": "infrared spectrum", "method": {"name": "r²SCAN+rVV10, from the harmonic vibrations at Γ and the Born charges, with those charges from Berry phases, and with the electronic permittivity in PBEsol+U (U = 2.4 eV on V)", "program": "dft", "known_error": "In our tests of r²SCAN on 200 measured infrared and Raman lines of 41 crystals, half of the frequencies were within 1.6% and nine in ten within 7%, soft ones worst, but no intensity was compared with a measurement; none of those tests was on a magnet."}, "notes": ["By symmetry, the optical modes are 12A′ + 6A″, seen in both Raman and infrared spectra.", "Only a few kinds of bond are examined in naming a mode's motion, so it may also stretch others.", "The magnetic order has less symmetry than the atoms, and the modes are averaged over its domains, so any splitting that it causes is left out.", "The lines are at their harmonic, transverse frequencies. Stability away from Γ wasn't calculated. Intensities are areas, averaged over directions and for a mole of the formula as it's written. A relative one has the largest as 100. Brackets give the direction of the field that is absorbed. Only the main shares of the kinetic energy are given.", "The values leave out spin–orbit coupling.", "The remaining notes are on the crystal's structure and ground state.", "Without a U, the gap in r²SCAN+rVV10 of a compound with moments on an open d shell can be several times too narrow.", "With spin–orbit coupling a gap in r²SCAN+rVV10 is usually too narrow, so it needn't be nearer the real one than the gap without.", "r²SCAN+rVV10 can choose the wrong magnetic order, or give one to a crystal that really has none."], "values": {"infrared_active_lines": 18, "strongest_line_cm-1": null}, "structure": {"cell": {"a": 14.959, "b": 4.059, "c": 7.108, "beta": 117.18}, "sites": [["Sc", "2a", 0, 0, 0], ["Sc", "2a", 0.2602, 0, 0.2872], ["V", "2a", 0.5125, 0, 0.5727], ["Te", "2a", 0.139, 0, 0.8323], ["Te", "2a", 0.3717, 0, 0.7386], ["Te", "2a", 0.6246, 0, 0.3267], ["Te", "2a", 0.8949, 0, 0.2702]], "relaxed_in": "r²SCAN+rVV10", "starting_structure": "a calculated one, made by putting other elements into a structure from the Materials Project or the Crystallography Open Database and relaxing it with the learned potential PET-OMat"}, "ground_state": {"method": "r²SCAN+rVV10", "program": "dft", "energy_above_hull_meV_per_atom": 11, "magnetic_order": "antiferromagnetic"}, "notes_on_the_results": {"notes": ["HSE06 gave no electronic permittivity. The response to a field didn't converge with the k-points of our usual mesh, and no finer one was run. So PBEsol stood in for HSE06, with a U of 2.4 eV on V. In our tests PBEsol+U's value was 8 to 34% above HSE06's in seven magnets, and 81% in one with a narrow gap, so it doesn't compare well with another crystal's in HSE06. In PBEsol+U the least direct gap is only 0.30 eV, just under our limit of 0.3 eV, below which the response to a field may not be converged. So the spectrum's numbers are only as calculated, and none but the number of lines counts as a value.", "The Born charges, as means over directions and each element's atoms, are 3.91 for Sc, 0.57 for V and −2.10 for Te. A line's dipole needn't follow from the mean Born charges, since their principal values run from 2.63 to 5.98 for Sc, from 0.14 to 0.81 for V and from −3.29 to −0.58 for Te."]}, "run_times": {"this_property": ["r²SCAN+rVV10 finite-difference Γ-point phonons with their ground state (14 atoms, 120 k-points, spin-polarised): 20 min on 16 vCPUs (AMD EPYC).", "r²SCAN+rVV10 single point with Berry-phase polarisation, 43 runs (14 atoms, 150 k-points, spin-polarised): 37 to 94 s each on 16 vCPUs, summing to 47 min.", "HSE06 single point (14 atoms, 3×3×3 k-mesh, spin-polarised): 66 s on 16 vCPUs (AMD EPYC).", "HSE06 DFPT permittivity and Born charges with their ground state (14 atoms, 3×3×3 k-mesh, spin-polarised): 64 min on 32 vCPUs (AMD EPYC).", "PBEsol+U single point, 4 runs (14 atoms, spin-polarised): from 13 s (18 k-points, light settings) to 39 s (36 k-points) on 4 vCPUs (AMD EPYC), summing to 97 s.", "PBEsol+U single point (14 atoms, 120 k-points, spin-polarised): 35 s on 16 vCPUs (AMD EPYC).", "PBEsol+U search for the lowest filling of the orbitals, 2 runs (14 atoms, 8 k-points, spin-polarised, light settings): 8 to 16 s each on 4 vCPUs (AMD EPYC).", "PBEsol+U single point with band energies, 2 runs (14 atoms, 120 k-points, spin-polarised): 43 s (bands at 59 k-points) and 49 s (bands at 203 k-points) on 16 vCPUs (AMD EPYC).", "PBEsol+U DFPT permittivity and Born charges with their ground state (14 atoms, 120 k-points, further k-points of its own for the field's response, spin-polarised): 23 min on 16 vCPUs (AMD EPYC).", "Together these used 59 vCPU-hours."]}}